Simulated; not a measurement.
{"fragment": "SiHI", "formula": "SiHI", "face": "Cu(111)", "about": "Part of a network of reactions for the thermal atomic layer deposition of Cu on itself. The slab was cut from the crystal at rev-vdW-DF2's lattice (a = 3.608 Å), and is 6.2 Å thick, with its lowest 50% of atoms held. In rev-vdW-DF2's tests of this slab with Cl, CO and an adatom, a finer k-mesh than the energies' moved an energy of adsorption by up to 0.02 eV (1.4%), a wider cell (where the site was the same) by 0.03 eV (2.2%), and more held layers by 0.04 eV (3.0%), where the percentages are of those energies' mean size.", "method": "Plane-wave PAW DFT. rev-vdW-DF2 made the structures and vibrations, from starts that learned potentials proposed, and r²SCAN+rVV10, optB88-vdW and RPBE are single points on those structures. optB88-vdW is close kin to rev-vdW-DF2, so their agreement shows little, and RPBE has no dispersion, so it binds large fragments too weakly. A star marks what is adsorbed. Each fragment is alone in its cell on a clean face, where a film that grows is crowded and rough. Energies are electronic, with no zero-point energy unless they say so. The slab is Cu64, with its lowest 32 atoms held, in a cell of 0.90 nm² by 22.5 Å, with a dipole correction. Its k-mesh is 2×2 shifted for structures and 4×4 shifted for energies, which are extrapolated from a Gaussian smearing of 0.2 eV. Each energy had a search for lower electronic states. rev-vdW-DF2's also tested for a magnet, and the other methods have spin only where it found one. Free molecules and solids were relaxed in rev-vdW-DF2 too, in cells and meshes of their own, and each method has one cutoff for them and the slab. Atoms count as bonded within 1.22 times the sum of their covalent radii plus 0.1 Å, and hollows of different stacking aren't told apart. Wavenumbers are with the slab held still, so by the reduced mass the stretch of a bond to one of its atoms is too low, by up to about half where that atom is much the lighter.", "search": "The learned potential PET-MAD relaxed 40 starts, which were made by docking it at random sites. It then tried 16 changes to the lowest. Another learned potential relaxed 96 more starts. DFT relaxed 3 of the proposed structures.", "known_errors": ["Against 9 binding energies of H, O and small molecules on Ru, Rh and Ir, derived from measurements, the mean absolute error was 0.33 eV (29% of the mean size) in rev-vdW-DF2, 0.49 (43%) in r²SCAN+rVV10, 0.33 (29%) in optB88-vdW and 0.29 (25%) in RPBE. In rev-vdW-DF2, all of them were too strong. RPBE's error is mostly that of NH₃ and two alkanes, which it binds too weakly or not at all. In rev-vdW-DF2, 7 differences between them of over 0.2 eV (0.61 on average) were 25% off, and 100% had the right sign. So rev-vdW-DF2 missed our pass mark (0.2 eV and 25%, with differences under 50% off and 85% right in sign). Trends between faces are barely tested. No measured case had a halogen, a precursor or a large ligand, or was on Mo or a compound.", "A random 75 early fragments were searched again, about three times as hard and from another seed. In rev-vdW-DF2 that found a state over 0.1 eV lower (3% of a mean formation energy) in 6 of them, by at most 0.8 eV. The larger ones among them had had about 50 to 65 starts on PET-MAD, where later ones have 112."], "first_starts_that_became_something_else_on_PET-MAD": {"SiH* + I*": 34, "H* + I* + Si*": 1}, "formation_energy_eV": {"reaction": "SiH4(g) + HI(g) → SiHI* + 2 H2(g)", "rev-vdW-DF2": -1.37, "r²SCAN+rVV10": -1.63, "optB88-vdW": -1.32, "RPBE": -0.57, "range": "1.06 eV, 87% of their mean size (0.31 eV without RPBE)", "signs": "agree"}, "in_rev-vdW-DF2": {"bonded": "Si to 3 Cu; I to 1 Cu", "bonds_to_the_slab_Å": {"Si1–Cu(s)": [2.31, 2.31, 2.4], "I3–Cu(s)": [2.73]}, "own_bonds_Å": {"Si1–H2": 1.5, "Si1–I3": 2.66}, "bader_charge_e": 0.07, "bader_charges_e": {"Si1": 1.01, "H2": -0.61, "I3": -0.32}, "work_function_eV": {"clean": 5.02, "with_it": 4.82}, "d_band_centre_of_the_bonded_atoms_when_clean_eV": -2.44, "largest_move_of_a_slab_atom_Å": 0.1, "wavenumbers_cm-1": "8 37 61 148 207 293 344 621 2083", "poses_and_their_eV_above_it_on_the_structures_mesh": [["Si to 3 Cu; I to 1 Cu", 0.0], ["Si to 3 Cu; H to 1 Cu; I to 3 Cu", 0.03], ["Si to 3 Cu; H to 1 Cu", 0.21]], "structure_Å": "Si1 0.00 0.00 1.79; H2 -0.60 0.35 3.12; I3 2.10 -1.29 2.78; Cu(s) -0.19 -1.47 0.01; Cu(s) -1.40 0.80 0.01; Cu(s) 1.17 0.89 0.01; Cu(s) 2.45 -1.43 0.07"}, "run_times": ["a search for a fragment's poses with the learned potential PET-MAD (67 atoms): 239 s on 16 vCPUs (Intel Xeon).", "relaxations with a learned potential, and not DFT (67 atoms): 13 s on one shared H100.", "rev-vdW-DF2 relaxation of a slab, 4 runs (64 to 67 atoms): 33 to 93 s each on 16 vCPUs (AMD EPYC, Intel Xeon).", "rev-vdW-DF2 single point on a slab, with a search for lower electronic states, 4 runs (64 to 67 atoms): 61 to 369 s each on 16 vCPUs (AMD EPYC, Intel Xeon).", "r²SCAN+rVV10 single point on a slab, with a search for lower electronic states, 2 runs (64 to 67 atoms): 156 to 501 s each on 16 vCPUs (AMD EPYC, Intel Xeon).", "optB88-vdW single point on a slab, with a search for lower electronic states, 2 runs (64 to 67 atoms): 51 to 69 s each on 16 vCPUs (AMD EPYC, Intel Xeon).", "RPBE single point on a slab, with a search for lower electronic states, 2 runs (64 to 67 atoms): 42 to 91 s each on 16 vCPUs (AMD EPYC, Intel Xeon).", "rev-vdW-DF2 force constants of an adsorbate by finite differences in the DFT code (67 atoms): 190 s on 16 vCPUs (AMD EPYC)."]}